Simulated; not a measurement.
{"material": "amorphous SiO₂/largely crystalline HfO₂ with an oxide layer of 75% V and 25% Ta", "family": "dipole layers between amorphous silica and largely crystalline hafnia", "design": {"dopant": "Ta", "codopant": "V", "share": 75}, "added_cations_1e14_per_cm2": {"Ta": 1.81, "V": 5.44}, "method": "Learned potentials made this structure. NEP89 quenched the two films, and PET-MAD relaxed them, and then, with every mass set to 25 u, melted the middle of the stack at 5000 K, held it at 3200 K for 4.5 ps, cooled it to 1400 K in 9 ps and then to 100 K, and relaxed it. r²SCAN at 500 eV (PAW, Γ point, dipole correction) then relaxed it for up to 12 steps, towards 0.12 eV/Å. Atoms tagged 0 stayed where the potentials put them, and those tagged 2 moved as one body. The undoped stacks' and crystalline oxides' values were calculated beforehand in the DFT code, with the same PAW files. A threshold shift is the vacuum step of a blank, which is the same stack with a layer of HfO₂, less this stack's.", "check_against_measurements": "This method missed its check: for six elements, differences between mean shifts were 0.32 V off, where 0.25 was allowed and predicting no change gives 0.44. That supports a large change's direction, and not its size. The other quantities are unchecked. No measured shift was compared for V.", "limits": "There is no silicon channel, gate metal or fixed charge, and the layer was put at the interface by hand. The potentials have no explicit long-range electrostatics. PET-MAD's energies favour large dipoles more than r²SCAN's do, so it probably exaggerates differences between layers. The slab's free faces can set its gap. The melt's height is fixed by an assumed volume for each oxide, which the added thickness mostly repeats.", "note": "This is one small glass. Its step scatters from glass to glass by 0.6 to 1.2 V, depending on the layer, so only the mean of many is a prediction. A state's shares are as the DFT code divides it among the atoms, and another division would give other shares.", "zero_of_the_shifts": "The blank only adds HfO₂ to HfO₂, which should shift nothing, yet its vacuum step lies 0.26 ± 0.05 V from that of the stack with no layer, for an unknown cause. So the zero of these shifts is unsure by about that much, and those from the blank were mostly more negative than the measured ones.", "threshold_shift_of_all_cells_V": {"mean": -0.383, "standard_error": 0.068, "cells": 124, "mean_from_the_stack_with_no_layer": -0.123}, "left_out_of_the_mean_because": "the gap was under 0.2 eV", "r2SCAN": {"vacuum_step_hafnia_less_silica_eV": -2.777, "slab_gap_eV": 0.043, "highest_filled_state_shares": {"O": 0.96, "Si": 0.03, "Hf": 0.0, "V": 0.0, "Ta": 0.0}, "lowest_empty_state_shares": {"O": 0.24, "Si": 0.0, "Hf": 0.01, "V": 0.74, "Ta": 0.01}, "threshold_shift_V": 1.188, "largest_force_left_eV_per_angstrom": 0.083, "dopants": {"Ta": {"effective_coordination_number": 4.6, "oxygen_bond_angstrom": 1.917, "share_of_its_oxygens_on_Si": 0.27, "share_of_its_oxygens_on_Hf": 0.27}, "V": {"effective_coordination_number": 3.67, "oxygen_bond_angstrom": 1.716, "share_of_its_oxygens_on_Si": 0.0, "share_of_its_oxygens_on_Hf": 0.5}}, "Si_O_Si_bridges": 47, "oxygens_on_one_Si": 3, "O_O_bonds": 0}, "structure_from_the_learned_potentials": {"cell_angstrom": [10.5, 10.5, 30.0], "elements": "O Si O O Si O O O O O O O Si Si O O Si Si O O Si O O O O O O Si Si O Si Si O Si Si Si O Si O O O Si Si O O O O O Si Si O O Si Si O O O O O O Si O O O O Si O O O O Si O O O O Hf O O Hf O O O O O O O Hf O O O O O O Hf O O O O Hf O O O Hf Hf O O Hf Hf O O O O O O O O Hf O Hf O Hf Hf O Hf O Hf O Hf O Hf Hf O Hf O O Hf O Hf Hf O O Hf O Hf O O O O V O O V Ta O V O O V O O V O Ta V O O O O O O O O", "tags": "1110101000100111000001001001111110110001010111110001001000010100101100101222221122111122212121221122121111222111111212221222212121112121222112111111111111111111111111111111", "positions_angstrom": [[1.75, 2.874, 9.522], [2.093, 7.948, 11.908], [10.152, 1.925, 11.052], [10.174, 3.996, 5.248], [5.927, 1.562, 11.806], [6.128, 1.006, 5.726], [5.646, 1.629, 10.202], [4.032, 7.667, 8.349], [0.287, 7.834, 7.564], [8.171, 8.088, 7.914], [5.387, 0.137, 12.379], [9.475, 1.37, 5.639], [5.433, 10.312, 6.62], [2.797, 4.174, 9.444], [9.884, 8.577, 9.88], [9.073, 10.234, 11.713], [9.619, 8.668, 8.314], [2.504, 10.096, 6.882], [2.319, 4.42, 5.626], [2.261, 8.677, 6.08], [0.765, 8.012, 6.02], [6.955, 6.945, 10.014], [1.303, 0.606, 6.509], [10.314, 9.224, 5.409], [7.021, 5.834, 12.516], [5.412, 8.695, 6.303], [7.575, 3.194, 5.55], [2.499, 4.908, 11.759], [4.755, 9.245, 11.859], [3.751, 4.139, 10.787], [7.111, 7.192, 11.597], [8.736, 1.171, 11.055], [9.994, 4.162, 9.877], [4.936, 7.294, 7.045], [4.398, 3.534, 13.772], [0.564, 3.204, 10.624], [6.409, 2.52, 7.852], [6.594, 1.3, 8.914], [6.242, 6.45, 7.492], [1.96, 5.408, 10.078], [8.523, 5.543, 8.472], [9.715, 8.779, 11.471], [10.264, 0.127, 6.293], [8.077, 1.083, 9.553], [1.195, 3.86, 11.949], [3.331, 8.842, 12.55], [5.533, 4.501, 14.504], [8.586, 7.735, 11.978], [9.132, 2.937, 5.956], [0.816, 5.0, 5.88], [6.099, 10.469, 8.103], [2.239, 8.085, 10.304], [6.217, 2.586, 6.227], [9.75, 4.507, 8.346], [2.219, 6.434, 12.37], [9.269, 3.171, 7.561], [0.504, 5.069, 7.478], [4.152, 6.164, 6.169], [0.719, 6.55, 5.316], [4.495, 9.382, 10.262], [3.755, 4.588, 6.399], [3.264, 4.451, 13.214], [2.544, 9.824, 8.474], [3.454, 4.271, 7.963], [0.616, 8.572, 12.249], [7.463, 6.754, 8.485], [5.214, 2.678, 12.693], [7.545, 1.771, 12.003], [3.888, 0.28, 6.479], [4.923, 3.544, 5.901], [3.332, 8.724, 9.347], [9.679, 10.195, 7.756], [3.653, 2.154, 18.936], [2.727, 2.414, 22.732], [0.001, 2.406, 22.927], [4.131, 7.656, 23.222], [2.759, 0.657, 24.683], [8.011, 0.658, 24.683], [10.308, 4.066, 19.374], [4.203, 9.41, 19.197], [10.495, 5.902, 22.931], [8.005, 4.157, 24.698], [1.285, 4.219, 20.856], [6.595, 7.936, 20.43], [7.566, 2.474, 16.677], [9.759, 2.079, 15.176], [9.378, 4.153, 23.222], [2.755, 4.154, 24.692], [0.32, 0.651, 24.742], [6.223, 2.49, 19.14], [2.718, 5.9, 22.735], [1.232, 5.595, 18.679], [7.968, 5.9, 22.737], [7.749, 5.907, 20.632], [7.978, 2.416, 22.736], [0.002, 9.401, 22.923], [9.114, 0.7, 21.116], [6.582, 0.55, 20.804], [1.469, 2.405, 24.314], [8.008, 7.654, 24.688], [0.624, 8.144, 17.268], [5.566, 7.66, 24.752], [5.043, 7.53, 19.246], [10.404, 0.753, 19.465], [5.704, 7.757, 17.347], [9.099, 4.162, 21.082], [4.131, 4.157, 23.222], [6.72, 2.408, 24.319], [5.247, 9.405, 22.93], [9.458, 9.392, 19.33], [1.335, 0.616, 20.951], [2.221, 0.906, 16.645], [9.038, 7.601, 21.096], [6.276, 5.824, 19.154], [7.787, 10.496, 15.712], [0.316, 7.654, 24.747], [5.148, 4.174, 19.402], [5.571, 0.657, 24.744], [9.383, 7.652, 23.219], [5.564, 4.157, 24.751], [7.941, 9.425, 20.67], [4.137, 0.659, 23.218], [2.756, 7.654, 24.689], [6.715, 5.906, 24.322], [5.252, 2.409, 22.929], [7.66, 2.42, 20.669], [5.244, 5.908, 22.936], [2.565, 9.448, 20.534], [2.725, 9.404, 22.734], [2.342, 5.964, 20.611], [10.212, 7.55, 18.9], [1.053, 2.426, 19.116], [1.468, 9.401, 24.314], [1.966, 3.674, 16.786], [7.977, 9.404, 22.735], [2.423, 2.395, 20.624], [0.314, 4.152, 24.748], [9.388, 0.653, 23.217], [6.718, 9.406, 24.316], [3.868, 0.707, 21.046], [1.592, 10.005, 18.752], [1.464, 5.901, 24.318], [2.761, 6.2, 16.313], [5.129, 0.728, 19.377], [8.471, 7.664, 17.49], [5.89, 8.11, 12.11], [0.347, 9.937, 15.337], [9.166, 5.813, 19.181], [6.858, 0.861, 16.934], [7.054, 0.009, 18.363], [9.802, 4.031, 17.136], [9.604, 0.421, 15.792], [7.069, 5.492, 14.361], [7.21, 5.366, 16.484], [2.681, 5.163, 17.468], [3.784, 7.611, 21.047], [6.597, 4.17, 20.957], [7.145, 7.071, 16.704], [3.834, 4.099, 20.967], [3.004, 8.906, 16.587], [8.887, 3.402, 15.954], [8.629, 4.42, 14.529], [3.33, 2.346, 16.773], [1.632, 9.563, 16.941], [5.15, 1.055, 17.01], [7.131, 7.322, 14.934], [4.289, 4.128, 17.47], [1.3, 7.72, 20.312], [9.869, 0.616, 17.389], [3.682, 5.952, 19.057], [3.901, 2.568, 15.0], [9.051, 2.398, 19.229]]}, "structure_after_r2SCAN": {"cell_angstrom": [10.5, 10.5, 30.0], "elements": "O Si O O Si O O O O O O O Si Si O O Si Si O O Si O O O O O O Si Si O Si Si O Si Si Si O Si O O O Si Si O O O O O Si Si O O Si Si O O O O O O Si O O O O Si O O O O Si O O O O Hf O O Hf O O O O O O O Hf O O O O O O Hf O O O O Hf O O O Hf Hf O O Hf Hf O O O O O O O O Hf O Hf O Hf Hf O Hf O Hf O Hf O Hf Hf O Hf O O Hf O Hf Hf O O Hf O Hf O O O O V O O V Ta O V O O V O O V O Ta V O O O O O O O O", "tags": "1110101000100111000001001001111110110001010111110001001000010100101100101222221122111122212121221122121111222111111212221222212121112121222112111111111111111111111111111111", "positions_angstrom": [[1.737, 2.848, 9.499], [2.121, 7.886, 11.899], [10.154, 1.878, 11.027], [10.174, 3.996, 5.248], [5.96, 1.52, 11.802], [6.128, 1.006, 5.726], [5.656, 1.62, 10.212], [4.032, 7.667, 8.349], [0.287, 7.834, 7.564], [8.171, 8.088, 7.914], [5.357, 0.126, 12.397], [9.475, 1.37, 5.639], [5.433, 10.312, 6.62], [2.788, 4.139, 9.422], [9.892, 8.537, 9.879], [9.131, 10.178, 11.729], [9.619, 8.668, 8.314], [2.504, 10.096, 6.882], [2.319, 4.42, 5.626], [2.261, 8.677, 6.08], [0.765, 8.012, 6.02], [6.944, 6.945, 10.013], [1.303, 0.606, 6.509], [10.314, 9.224, 5.409], [7.012, 5.774, 12.469], [5.412, 8.695, 6.303], [7.575, 3.194, 5.55], [2.492, 4.844, 11.744], [4.756, 9.22, 11.862], [3.734, 4.09, 10.775], [7.113, 7.172, 11.589], [8.757, 1.097, 11.044], [9.99, 4.15, 9.879], [4.936, 7.294, 7.045], [4.423, 3.48, 13.738], [0.546, 3.162, 10.597], [6.409, 2.52, 7.852], [6.594, 1.3, 8.914], [6.242, 6.45, 7.492], [1.959, 5.375, 10.076], [8.523, 5.543, 8.472], [9.737, 8.712, 11.465], [10.264, 0.127, 6.293], [8.069, 1.028, 9.561], [1.173, 3.822, 11.928], [3.343, 8.792, 12.56], [5.482, 4.52, 14.495], [8.592, 7.685, 11.986], [9.132, 2.937, 5.956], [0.816, 5.0, 5.88], [6.099, 10.469, 8.103], [2.261, 8.046, 10.304], [6.217, 2.586, 6.227], [9.75, 4.507, 8.346], [2.298, 6.374, 12.368], [9.269, 3.171, 7.561], [0.504, 5.069, 7.478], [4.152, 6.164, 6.169], [0.719, 6.55, 5.316], [4.493, 9.366, 10.274], [3.755, 4.588, 6.399], [3.224, 4.319, 13.206], [2.544, 9.824, 8.474], [3.454, 4.271, 7.963], [0.626, 8.459, 12.257], [7.463, 6.754, 8.485], [5.329, 2.691, 12.688], [7.575, 1.671, 12.02], [3.888, 0.28, 6.479], [4.923, 3.544, 5.901], [3.333, 8.721, 9.339], [9.679, 10.195, 7.756], [3.682, 1.957, 18.815], [2.718, 2.228, 22.611], [-0.008, 2.22, 22.806], [4.122, 7.47, 23.102], [2.75, 0.471, 24.562], [8.002, 0.472, 24.563], [10.33, 3.871, 19.222], [4.245, 9.222, 19.107], [10.486, 5.716, 22.81], [7.996, 3.971, 24.577], [1.299, 4.04, 20.718], [6.629, 7.759, 20.311], [7.617, 2.231, 16.511], [9.851, 1.777, 14.984], [9.369, 3.967, 23.102], [2.746, 3.968, 24.572], [0.311, 0.465, 24.621], [6.25, 2.305, 19.034], [2.71, 5.714, 22.614], [1.272, 5.41, 18.538], [7.959, 5.714, 22.616], [7.786, 5.722, 20.503], [7.969, 2.23, 22.616], [-0.007, 9.215, 22.803], [9.134, 0.516, 20.993], [6.609, 0.352, 20.675], [1.46, 2.219, 24.194], [7.999, 7.468, 24.567], [0.776, 7.939, 17.178], [5.558, 7.474, 24.631], [5.085, 7.352, 19.126], [10.449, 0.557, 19.338], [5.844, 7.737, 17.301], [9.12, 3.974, 20.948], [4.122, 3.971, 23.101], [6.711, 2.222, 24.198], [5.239, 9.219, 22.81], [9.522, 9.196, 19.239], [1.355, 0.433, 20.844], [2.264, 0.722, 16.527], [9.057, 7.408, 20.985], [6.294, 5.645, 19.058], [7.847, 10.212, 15.61], [0.308, 7.468, 24.626], [5.185, 3.99, 19.3], [5.562, 0.471, 24.624], [9.374, 7.466, 23.099], [5.555, 3.971, 24.63], [7.978, 9.238, 20.548], [4.128, 0.473, 23.098], [2.747, 7.467, 24.569], [6.706, 5.72, 24.202], [5.243, 2.223, 22.809], [7.688, 2.225, 20.538], [5.235, 5.722, 22.815], [2.597, 9.261, 20.415], [2.716, 9.218, 22.613], [2.367, 5.78, 20.485], [10.261, 7.359, 18.747], [1.09, 2.235, 18.992], [1.459, 9.215, 24.194], [2.018, 3.511, 16.656], [7.968, 9.218, 22.614], [2.444, 2.205, 20.499], [0.305, 3.966, 24.628], [9.379, 0.467, 23.096], [6.709, 9.219, 24.196], [3.893, 0.54, 20.927], [1.659, 9.832, 18.652], [1.455, 5.715, 24.198], [2.845, 6.052, 16.215], [5.164, 0.537, 19.248], [8.627, 7.568, 17.339], [5.908, 8.098, 12.125], [0.411, 9.65, 15.224], [9.197, 5.627, 19.045], [6.899, 0.62, 16.786], [7.113, -0.164, 18.25], [9.84, 3.756, 16.986], [9.668, 0.139, 15.659], [7.084, 5.377, 14.289], [7.209, 5.367, 16.418], [2.724, 4.995, 17.353], [3.812, 7.416, 20.935], [6.627, 3.982, 20.84], [7.243, 7.052, 16.561], [3.85, 3.918, 20.85], [3.126, 8.761, 16.502], [8.98, 3.082, 15.775], [8.554, 4.162, 14.468], [3.371, 2.174, 16.674], [1.729, 9.382, 16.827], [5.189, 0.851, 16.896], [7.227, 7.241, 14.801], [4.322, 3.947, 17.376], [1.336, 7.533, 20.195], [9.949, 0.394, 17.253], [3.711, 5.778, 18.93], [3.986, 2.443, 14.934], [9.085, 2.198, 19.104]]}, "run_times": ["melt and quench of 2 cells with the learned potential PET-MAD, 64 runs (172 atoms): 4,335 to 5,712 s each on 4 vCPUs (AMD EPYC).", "r²SCAN relaxation, 128 runs (172 atoms): 114 to 1,247 s each on 16 vCPUs (AMD EPYC, Intel Xeon).", "HSE06 single point, 4 runs (172 atoms): 740 to 2,369 s each on 16 vCPUs (AMD EPYC, Intel Xeon)."]}